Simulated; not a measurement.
{"series": "Added F atoms in amorphous In–Ga–Zn oxides with In:Zn = 1:1", "what_changes": "Ga's share of the cations, and the rate of cooling where the members' names differ in it", "about": "These values are gathered from the members' own records, and the series may have further members that aren't given here. A pair of members is compared in the methods that have both. The methods disagree on it if two put it in opposite orders, each by more than any stated margin, and it's otherwise too close to tell if one is within that margin. Signs are counted likewise. A percentage is null where the mean size is within the margin. Agreement between methods doesn't show that they're right.", "quantities": [{"quantity": "the mean over sites of the barrier of the lowest hop found at charge −1 (F moves to another place), in eV", "methods_and_checks": ["Plane-wave PAW DFT in our DFT code, in periodic amorphous cells of about 72 metal atoms that a learned potential quenched and r²SCAN relaxed. r²SCAN found the structures, and the hybrids are single points there. DD-PBE0 has 1/ε∞ of exact exchange, and HISS is a double range-separated hybrid. Each site is an O that was chosen at random, apart from its cell's others. \"HSE06, relaxed\" is no single point, but has each structure converged again in HSE06. At each charge DFT relaxed starting structures about the site. Where a first round of those gave a form of the wanted sort, with an even number of electrons, a learned potential proposed more. The lowest form of that sort was taken, which needn't be the lowest in the cell. Where hops were searched, it then settled, step by step, into any lower minimum that it reaches with its charge kept, either over less than 0.2 eV or, if that minimum is no hop away, by a way no higher than its lowest hop. The film wasn't annealed about it. Only the ion F⁻ was searched, between the film's atoms or in the place of an O that it pushes out. The first starts lay within about 3.5 Å of the chosen O, and were followed wherever they relaxed to. A hop moves the defect by over 1.5 Å, or changes which anions are bonded to each other. It keeps its charge all the way, and in r²SCAN has a barrier back of at least 0.15 eV. Ways on which the charge leaves for a band weren't aimed at, and don't count. A move of under 2.5 Å counts only if the ion both loses a metal and gains one. Changing places with an O was hardly searched. A hop may only cross the void that it's in, and leaving that can take several times as much, so the lowest doesn't show how mobile it is. A hop's barrier is r²SCAN's highest saddle over the start, with no zero-point energy or correction for images. Where it has several, those within 0.1 eV of that one were tested too, and some lower ones, as where its prefactor is large. Its rate adds the waiting time over any of them that lengthens the wait by a quarter or more in some method. An untested one may still be the slowest. A rate is along that one way, and counts no time in any minimum but the start. A hop's end may fall further. A single hop may be undone, so these aren't the activation energies of diffusion. A hop is a site's lowest of its sort in r²SCAN, even where the defect would sooner ionise. A site has no value where none of that sort was converged, and may have none where its search suggests a lower one, so those that have one needn't be typical. Nor has it one in a method in which the hop is shallow, with a filled level at its start or a counted saddle over the conduction edge or within 0.3 eV of it. Of a site's hops that end with the same sort of bonds among anions, only the lowest counts, and none does where a lower way was left unjoined. Two sites that lead to one form and hop count once. The methods share their sites, so they can agree on a difference that is only the sites' scatter. At 14 sites of seven such defects in two compositions, r²SCAN's search was repeated with about twice the starts and paths. Two, of F and Cl in an O's place, found lower starts and hadn't ended. Of the others' 14 lowest barriers, eight stayed within 0.05 eV, and six fell, by 3 to 23%, so a lower hop is often missed. Converged again in cells four times as large, in r²SCAN at the lower cutoff, 13 barriers moved by 0.06 eV (root mean square; 4% of their mean), and one of them by about 20%. Another, which moves 26 atoms, didn't converge there. At the same structures, 94 r²SCAN barriers, none of them O₂'s, differed in VASP by 0.05 eV (root mean square; 4% of their mean), and the oxide ion's by 9%. Against the RPA at the same structures, 131 barriers of F, Cl, N₂ and the oxide ion differed by 8% in r²SCAN, 4% in HSE06, 5% in DD-PBE0 and 14% in HISS (root mean squares, over their mean of 1.3 eV). These defects' prefactors weren't tested, and nor was the harmonic approximation. We know of no measured barrier or rate that is surely this defect's, so these values are unchecked."], "members": [{"member": "In:Ga:Zn = 1:0:1, cooled at 10 K/ps", "note": "Over 12 of 14 sites, with a standard error of about 0.12.", "r²SCAN": 1.01, "HSE06": 1.01, "DD-PBE0": 1.01, "HISS": 1.03, "HSE06, relaxed": 1.0}, {"member": "In:Ga:Zn = 2:1:2, cooled at 10 K/ps", "note": "Over 12 of 14 sites, with a standard error of about 0.11.", "r²SCAN": 0.74, "HSE06": 0.73, "DD-PBE0": 0.73, "HISS": 0.75, "HSE06, relaxed": 0.73}, {"member": "In:Ga:Zn = 1:1:1, cooled at 10 K/ps", "note": "Over 25 of 32 sites, with a standard error of about 0.08.", "r²SCAN": 0.97, "HSE06": 1.01, "DD-PBE0": 1.02, "HISS": 1.09, "HSE06, relaxed": 1.01}, {"member": "In:Ga:Zn = 1:2:1, cooled at 10 K/ps", "note": "Over 16 of 16 sites, with a standard error of about 0.09.", "r²SCAN": 0.92, "HSE06": 0.93, "DD-PBE0": 0.94, "HISS": 0.99, "HSE06, relaxed": 0.92}, {"member": "In:Ga:Zn = 1:4:1, cooled at 10 K/ps", "note": "Over 16 of 16 sites, with a standard error of about 0.11.", "r²SCAN": 1.1, "HSE06": 1.11, "DD-PBE0": 1.13, "HISS": 1.17, "HSE06, relaxed": 1.11}], "agreement": {"margin": 0.16, "all methods": {"on_each_member's_sign": {"agree": 5, "disagree": 0}, "on_each_pair's_order": {"agree": 5, "disagree": 0, "too_close_to_tell": 5}}, "HSE06 against r²SCAN": {"on_each_member's_sign": {"agree": 5, "disagree": 0}, "on_each_pair's_order": {"agree": 5, "disagree": 0, "too_close_to_tell": 5}, "mean_difference": 0.01, "mean_absolute_difference_as_percent_of_the_mean_size": 1.5, "mean_absolute_difference_in_changes_between_members_as_percent_of_their_mean_size": 13.6}, "DD-PBE0 against r²SCAN": {"on_each_member's_sign": {"agree": 5, "disagree": 0}, "on_each_pair's_order": {"agree": 5, "disagree": 0, "too_close_to_tell": 5}, "mean_difference": 0.018, "mean_absolute_difference_as_percent_of_the_mean_size": 2.3, "mean_absolute_difference_in_changes_between_members_as_percent_of_their_mean_size": 18.5}, "HISS against r²SCAN": {"on_each_member's_sign": {"agree": 5, "disagree": 0}, "on_each_pair's_order": {"agree": 5, "disagree": 0, "too_close_to_tell": 5}, "mean_difference": 0.058, "mean_absolute_difference_as_percent_of_the_mean_size": 6.1, "mean_absolute_difference_in_changes_between_members_as_percent_of_their_mean_size": 33.3}, "HSE06, relaxed against r²SCAN": {"on_each_member's_sign": {"agree": 5, "disagree": 0}, "on_each_pair's_order": {"agree": 5, "disagree": 0, "too_close_to_tell": 5}, "mean_difference": 0.006, "mean_absolute_difference_as_percent_of_the_mean_size": 1.5, "mean_absolute_difference_in_changes_between_members_as_percent_of_their_mean_size": 14.8}}}, {"quantity": "the mean over sites of log10 of the rate per second of the lowest hop found at charge −1 (F moves to another place), at 400 °C", "methods_and_checks": ["Plane-wave PAW DFT in our DFT code, in periodic amorphous cells of about 72 metal atoms that a learned potential quenched and r²SCAN relaxed. r²SCAN found the structures, and the hybrids are single points there. DD-PBE0 has 1/ε∞ of exact exchange, and HISS is a double range-separated hybrid. Each site is an O that was chosen at random, apart from its cell's others. \"HSE06, relaxed\" is no single point, but has each structure converged again in HSE06. At each charge DFT relaxed starting structures about the site. Where a first round of those gave a form of the wanted sort, with an even number of electrons, a learned potential proposed more. The lowest form of that sort was taken, which needn't be the lowest in the cell. Where hops were searched, it then settled, step by step, into any lower minimum that it reaches with its charge kept, either over less than 0.2 eV or, if that minimum is no hop away, by a way no higher than its lowest hop. The film wasn't annealed about it. Only the ion F⁻ was searched, between the film's atoms or in the place of an O that it pushes out. The first starts lay within about 3.5 Å of the chosen O, and were followed wherever they relaxed to. A hop moves the defect by over 1.5 Å, or changes which anions are bonded to each other. It keeps its charge all the way, and in r²SCAN has a barrier back of at least 0.15 eV. Ways on which the charge leaves for a band weren't aimed at, and don't count. A move of under 2.5 Å counts only if the ion both loses a metal and gains one. Changing places with an O was hardly searched. A hop may only cross the void that it's in, and leaving that can take several times as much, so the lowest doesn't show how mobile it is. A hop's barrier is r²SCAN's highest saddle over the start, with no zero-point energy or correction for images. Where it has several, those within 0.1 eV of that one were tested too, and some lower ones, as where its prefactor is large. Its rate adds the waiting time over any of them that lengthens the wait by a quarter or more in some method. An untested one may still be the slowest. A rate is along that one way, and counts no time in any minimum but the start. A hop's end may fall further. A single hop may be undone, so these aren't the activation energies of diffusion. A hop is a site's lowest of its sort in r²SCAN, even where the defect would sooner ionise. A site has no value where none of that sort was converged, and may have none where its search suggests a lower one, so those that have one needn't be typical. Nor has it one in a method in which the hop is shallow, with a filled level at its start or a counted saddle over the conduction edge or within 0.3 eV of it. Of a site's hops that end with the same sort of bonds among anions, only the lowest counts, and none does where a lower way was left unjoined. Rates are from harmonic transition-state theory with quantum modes and no thermal expansion, times Skodje and Truhlar's tunnelling factor for a parabolic barrier. A prefactor is one saddle's rate divided by exp(−barrier/kT), so it includes the zero-point energy, which the barrier leaves out. Every method's rate has r²SCAN's prefactor, in which any other mode within 15 cm⁻¹ of zero counts as 15. Two sites that lead to one form and hop count once. The methods share their sites, so they can agree on a difference that is only the sites' scatter. At 14 sites of seven such defects in two compositions, r²SCAN's search was repeated with about twice the starts and paths. Two, of F and Cl in an O's place, found lower starts and hadn't ended. Of the others' 14 lowest barriers, eight stayed within 0.05 eV, and six fell, by 3 to 23%, so a lower hop is often missed. Converged again in cells four times as large, in r²SCAN at the lower cutoff, 13 barriers moved by 0.06 eV (root mean square; 4% of their mean), and one of them by about 20%. Another, which moves 26 atoms, didn't converge there. At the same structures, 94 r²SCAN barriers, none of them O₂'s, differed in VASP by 0.05 eV (root mean square; 4% of their mean), and the oxide ion's by 9%. Against the RPA at the same structures, 131 barriers of F, Cl, N₂ and the oxide ion differed by 8% in r²SCAN, 4% in HSE06, 5% in DD-PBE0 and 14% in HISS (root mean squares, over their mean of 1.3 eV). These defects' prefactors weren't tested, and nor was the harmonic approximation. We know of no measured barrier or rate that is surely this defect's, so these values are unchecked."], "members": [{"member": "In:Ga:Zn = 1:0:1, cooled at 10 K/ps", "note": "Over 12 of 14 sites, with a standard error of about 0.82.", "r²SCAN": 4.8, "HSE06": 4.8, "DD-PBE0": 4.8, "HISS": 4.6, "HSE06, relaxed": 4.8}, {"member": "In:Ga:Zn = 2:1:2, cooled at 10 K/ps", "note": "Over 12 of 14 sites, with a standard error of about 0.77.", "r²SCAN": 7.5, "HSE06": 7.6, "DD-PBE0": 7.5, "HISS": 7.4, "HSE06, relaxed": 7.6}, {"member": "In:Ga:Zn = 1:1:1, cooled at 10 K/ps", "note": "Over 24 of 32 sites, with a standard error of about 0.62.", "r²SCAN": 5.6, "HSE06": 5.2, "DD-PBE0": 5.1, "HISS": 4.6, "HSE06, relaxed": 5.2}, {"member": "In:Ga:Zn = 1:2:1, cooled at 10 K/ps", "note": "Over 16 of 16 sites, with a standard error of about 0.64.", "r²SCAN": 5.9, "HSE06": 5.9, "DD-PBE0": 5.7, "HISS": 5.4, "HSE06, relaxed": 5.9}, {"member": "In:Ga:Zn = 1:4:1, cooled at 10 K/ps", "note": "Over 16 of 16 sites, with a standard error of about 0.92.", "r²SCAN": 4.8, "HSE06": 4.7, "DD-PBE0": 4.6, "HISS": 4.2, "HSE06, relaxed": 4.7}], "agreement": {"margin": 1.29, "all methods": {"on_each_member's_sign": {"agree": 5, "disagree": 0}, "on_each_pair's_order": {"agree": 4, "disagree": 0, "too_close_to_tell": 6}}, "HSE06 against r²SCAN": {"on_each_member's_sign": {"agree": 5, "disagree": 0}, "on_each_pair's_order": {"agree": 4, "disagree": 0, "too_close_to_tell": 6}, "mean_difference": -0.08, "mean_absolute_difference_as_percent_of_the_mean_size": 2.1, "mean_absolute_difference_in_changes_between_members_as_percent_of_their_mean_size": 16.9}, "DD-PBE0 against r²SCAN": {"on_each_member's_sign": {"agree": 5, "disagree": 0}, "on_each_pair's_order": {"agree": 4, "disagree": 0, "too_close_to_tell": 6}, "mean_difference": -0.18, "mean_absolute_difference_as_percent_of_the_mean_size": 3.1, "mean_absolute_difference_in_changes_between_members_as_percent_of_their_mean_size": 18.5}, "HISS against r²SCAN": {"on_each_member's_sign": {"agree": 5, "disagree": 0}, "on_each_pair's_order": {"agree": 4, "disagree": 0, "too_close_to_tell": 6}, "mean_difference": -0.48, "mean_absolute_difference_as_percent_of_the_mean_size": 8.4, "mean_absolute_difference_in_changes_between_members_as_percent_of_their_mean_size": 33.8}, "HSE06, relaxed against r²SCAN": {"on_each_member's_sign": {"agree": 5, "disagree": 0}, "on_each_pair's_order": {"agree": 4, "disagree": 0, "too_close_to_tell": 6}, "mean_difference": -0.08, "mean_absolute_difference_as_percent_of_the_mean_size": 2.1, "mean_absolute_difference_in_changes_between_members_as_percent_of_their_mean_size": 16.9}}}, {"quantity": "the mean over sites of the formation energy at charge −1, in eV", "methods_and_checks": ["Plane-wave PAW DFT in our DFT code, in periodic amorphous cells of about 72 metal atoms that a learned potential quenched and r²SCAN relaxed. r²SCAN found the structures, and the hybrids are single points there. DD-PBE0 has 1/ε∞ of exact exchange, and HISS is a double range-separated hybrid. Each site is an O that was chosen at random, apart from its cell's others. \"HSE06, relaxed\" is no single point, but has each structure converged again in HSE06. At each charge DFT relaxed starting structures about the site. Where a first round of those gave a form of the wanted sort, with an even number of electrons, a learned potential proposed more. The lowest form of that sort was taken, which needn't be the lowest in the cell. Where hops were searched, it then settled, step by step, into any lower minimum that it reaches with its charge kept, either over less than 0.2 eV or, if that minimum is no hop away, by a way no higher than its lowest hop. The film wasn't annealed about it. Only the ion F⁻ was searched, between the film's atoms or in the place of an O that it pushes out. The first starts lay within about 3.5 Å of the chosen O, and were followed wherever they relaxed to. A formation energy has the Fermi level at the same method's conduction edge, counts F from ½F₂ at rest, and has Kumagai and Oba's correction for a charge's images. A site that has no such form, as one that traps nothing, has no value. Two sites that lead to one form count once. The methods share their sites, so they can agree on a difference that is only the sites' scatter. At 30 sites of ten such defects in three compositions, r²SCAN's search was repeated with up to twice the starts and other random shakes. Of their 55 forms, 51 kept their energy within 0.05 eV. The other four differed by 0.3 to 0.5 eV (20 to 35% of r²SCAN's mean gap), two each way, so a search can miss a lower form. In cells four times as large, relaxed again in r²SCAN at the lower cutoff and with no new search, 55 formation energies moved by 0.13 eV, and 39 levels by 0.12 (root mean squares; both about 9% of that gap). Those of charged added O, of two holes and of two trapped electrons moved by up to 0.5. At the same structures, 16 r²SCAN levels differed in VASP by 0.04 eV, and 47 formation energies by 0.08 (root mean squares; 3 and 6% of that gap). No energy or level of this defect in an amorphous film was compared with a measurement, so those and their trends with composition are unchecked. In crystals, the enthalpies of making ZnF₂ and GaF₃ from their metals' oxides and F₂, with O₂ given off, were compared with measured ones, at 298 K and with r²SCAN's harmonic modes. HSE06's were 2.5% off (0.05 eV for each F; a root mean square), within our bar of 0.2 eV, r²SCAN's and DD-PBE0's 3%, and HISS's 6%. HSE06's gap of amorphous InGaZnO₄ is 21% under measured ones, and DD-PBE0's and HISS's are 8 to 9% over."], "members": [{"member": "In:Ga:Zn = 1:0:1, cooled at 10 K/ps", "note": "Over 13 of 14 sites, with a standard error of about 0.08. Hops were searched at 13 sites, which lets a form settle lower.", "r²SCAN": -2.95, "HSE06": -2.87, "DD-PBE0": -3.18, "HISS": -3.52, "HSE06, relaxed": -2.9}, {"member": "In:Ga:Zn = 2:1:2, cooled at 10 K/ps", "note": "Over 12 of 14 sites, with a standard error of about 0.07. Hops were searched at 14 sites, which lets a form settle lower.", "r²SCAN": -2.95, "HSE06": -2.89, "DD-PBE0": -3.28, "HISS": -3.53, "HSE06, relaxed": -2.92}, {"member": "In:Ga:Zn = 1:1:1, cooled at 10 K/ps", "note": "Over 25 of 32 sites, with a standard error of about 0.05. Hops were searched at 30 sites, which lets a form settle lower.", "r²SCAN": -3.17, "HSE06": -3.16, "DD-PBE0": -3.61, "HISS": -3.82, "HSE06, relaxed": -3.19}, {"member": "In:Ga:Zn = 1:2:1, cooled at 10 K/ps", "note": "Over 16 of 16 sites, with a standard error of about 0.06. Hops were searched at 15 sites, which lets a form settle lower.", "r²SCAN": -3.27, "HSE06": -3.24, "DD-PBE0": -3.75, "HISS": -3.88, "HSE06, relaxed": -3.27}, {"member": "In:Ga:Zn = 1:4:1, cooled at 10 K/ps", "note": "Over 16 of 16 sites, with a standard error of about 0.08. Hops were searched at 16 sites, which lets a form settle lower.", "r²SCAN": -3.46, "HSE06": -3.45, "DD-PBE0": -3.99, "HISS": -4.1, "HSE06, relaxed": -3.48}], "agreement": {"margin": 0.11, "all methods": {"on_each_member's_sign": {"agree": 5, "disagree": 0}, "on_each_pair's_order": {"agree": 8, "disagree": 0, "too_close_to_tell": 2}}, "HSE06 against r²SCAN": {"on_each_member's_sign": {"agree": 5, "disagree": 0}, "on_each_pair's_order": {"agree": 8, "disagree": 0, "too_close_to_tell": 2}, "mean_difference": 0.038, "mean_absolute_difference_as_percent_of_the_mean_size": 1.2, "mean_absolute_difference_in_changes_between_members_as_percent_of_their_mean_size": 14.2}, "DD-PBE0 against r²SCAN": {"on_each_member's_sign": {"agree": 5, "disagree": 0}, "on_each_pair's_order": {"agree": 8, "disagree": 0, "too_close_to_tell": 2}, "mean_difference": -0.402, "mean_absolute_difference_as_percent_of_the_mean_size": 12.7, "mean_absolute_difference_in_changes_between_members_as_percent_of_their_mean_size": 56.0}, "HISS against r²SCAN": {"on_each_member's_sign": {"agree": 5, "disagree": 0}, "on_each_pair's_order": {"agree": 8, "disagree": 0, "too_close_to_tell": 2}, "mean_difference": -0.61, "mean_absolute_difference_as_percent_of_the_mean_size": 19.3, "mean_absolute_difference_in_changes_between_members_as_percent_of_their_mean_size": 16.4}, "HSE06, relaxed against r²SCAN": {"on_each_member's_sign": {"agree": 5, "disagree": 0}, "on_each_pair's_order": {"agree": 8, "disagree": 0, "too_close_to_tell": 2}, "mean_difference": 0.008, "mean_absolute_difference_as_percent_of_the_mean_size": 0.8, "mean_absolute_difference_in_changes_between_members_as_percent_of_their_mean_size": 14.2}}}]}